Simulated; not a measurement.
{"formula": "Ti2Ni3PdAl2", "space_group": "P-4m2", "property": "orbital make-up of the electronic states", "method": {"name": "r²SCAN, with Löwdin's projections of the states", "program": "our DFT code", "known_error": "In our tests on 61 crystals, our DFT code and VASP agreed within 0.05 eV on a centre and 1 point on a share nine times in ten, but another choice of orbitals often changes a share by 10 to 60% of itself, and typically moves a centre by 0.1 eV, or by 0.3 for an early metal's d and 0.7 for a metal's p."}, "notes": ["Our DFT code projects the states on free atoms' orbitals, made orthogonal by Löwdin's method, and our own script averages over energy, so counts and shares are approximate.", "A shell's centre is the mean energy of the middle 80% of its filled states, over all its element's atoms, and its marks are the means around their 10% and 90% points. Its count includes its share of the bonds, so a formally empty shell has one too.", "Energies are from the Fermi level, and states are counted down to −12 eV, or −17 for Ti 3d and Al 3p. A shell may have gaps between its marks, so its centre is a mean and needn't be a level. Weight in a distant band can pull a mark far out, and the centre too.", "Densities of states are of both spins, and are converged to about 5%, except beside narrow peaks and in dips. Those at the Fermi level are averaged over about 0.1 eV, so beside a steep edge they take in its tail.", "The rest of the states lies in shells that aren't named, such as most elements' outer s, or in no orbital, as between the atoms. Most metals' empty p shells aren't projected on, so their neighbours' counts and shares take in part of that weight."], "values": {"filled_shells": {"Ti 3d": {"electrons_per_atom": 2.9, "centre_eV": -2.55, "lower_mark_eV": -5.3, "upper_mark_eV": -0.3}, "Ni 3d": {"electrons_per_atom": 8.9, "centre_eV": -2.32, "lower_mark_eV": -3.6, "upper_mark_eV": -1.0}, "Pd 4d": {"electrons_per_atom": 9.2, "centre_eV": -4.38, "lower_mark_eV": -5.7, "upper_mark_eV": -2.3}, "Al 3p": {"electrons_per_atom": 2.7, "centre_eV": -3.55, "lower_mark_eV": -6.2, "upper_mark_eV": -0.8}}, "states_at_the_fermi_level_per_eV_per_atom": 0.82, "mean_states_per_eV_per_atom_in_ranges_from_the_fermi_level": {"−1.5 to 0 eV": 0.57, "−0.3 to 0 eV": 0.72, "0 to 0.3 eV": 0.81, "0 to 1.5 eV": 0.84}, "shares_at_the_fermi_level_percent": {"Ti 3d": 39, "Ni 3d": 37, "Al 3p": 11, "Pd 4d": 6, "the rest": 7}, "states_at_the_fermi_level_per_eV_per_atom_of_its_element": {"Ti 3d": 1.28, "Ni 3d": 0.81, "Pd 4d": 0.36, "Al 3p": 0.37}}, "structure": {"cell": {"a": 4.18, "c": 6.023}, "sites": [["Ti", "2g", 0, 0.5, 0.236], ["Ni", "1a", 0, 0, 0], ["Ni", "1b", 0.5, 0.5, 0], ["Ni", "1c", 0.5, 0.5, 0.5], ["Pd", "1d", 0, 0, 0.5], ["Al", "2g", 0, 0.5, 0.7558]], "relaxed_in": "r²SCAN", "starting_structure": "a calculated one from the Open Quantum Materials Database"}, "ground_state": {"method": "r²SCAN", "program": "our DFT code", "energy_above_hull_meV_per_atom": 22, "magnetic_order": "none"}, "notes_on_the_results": {"notes": ["Within 1.5 eV of the Fermi level the density of states, per eV and atom and averaged over about 0.1 eV, is highest (1.76) at +1.30 eV. Within 1.5 eV of the Fermi level it is lowest (0.12) at −1.15 eV."]}, "run_times": {"this_property": ["Our DFT code, r²SCAN single point with density of states (8 atoms, 486 k-points, 2,816-point k-mesh for the density of states): 22 s on 16 vCPUs (AMD EPYC)."]}}